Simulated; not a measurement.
{"formula": "CaZn(SO4)2", "space_group": "C2/m", "property": "electronic permittivity and Born charges", "method": {"name": "HSE06 perturbation theory, with the ions held, on the structure from r²SCAN", "program": "dft", "known_error": "In our tests of HSE06 on 19 crystals without moments, the electronic permittivity was typically 2% from the measured one, and at worst 35% too low."}, "notes": ["The indices and the reflectance, at normal incidence, hold well below the gap and above the vibrations, and the polarisability is by Clausius and Mossotti's relation. A single permittivity is a mean over directions, and the single index and the reflectance follow from the mean electronic permittivity. The principal indices are listed lowest first, and the birefringence is their spread.", "Tensors have x along a and y in the plane of a and b, and a Born tensor is that of the atom at its site's listed position, with a row for each direction of the field. An element's sites are numbered in the structure's order.", "The remaining notes are on the crystal's structure and ground state.", "The gap in r²SCAN is typically 20 to 30% too narrow, by our tests."], "caution": "Some of these results are doubtful; see the notes after them.", "values": {"electronic_permittivity": 2.58, "refractive_index": 1.61, "principal_refractive_indices": [1.6, 1.604, 1.615], "birefringence": 0.015, "reflectance_below_the_gap": 0.054, "electronic_polarisability_Å3_per_formula_unit": 12.2, "electronic_permittivity_tensor": [[2.56, 0, -0.01], [0, 2.61, 0], [-0.01, 0, 2.57]], "born_charges_e": [{"site": "Ca", "mean": 2.54, "tensor": [[2.44, 0, 0.2], [0, 2.49, 0], [-0.31, 0, 2.7]]}, {"site": "Zn", "mean": 2.54, "tensor": [[2.62, 0, -0.36], [0, 2.63, 0], [0.34, 0, 2.37]]}, {"site": "S", "mean": 3.72, "tensor": [[3.64, 0, 0.21], [0, 3.97, 0], [-0.14, 0, 3.55]]}, {"site": "O1", "mean": -1.46, "tensor": [[-1.84, 0, -0.77], [0, -0.94, 0], [-0.67, 0, -1.61]]}, {"site": "O2", "mean": -1.52, "tensor": [[-1.64, 0, 0.57], [0, -1.05, 0], [0.69, 0, -1.88]]}, {"site": "O3", "mean": -1.64, "tensor": [[-1.35, -0.76, 0.03], [-0.75, -2.27, 0.06], [0.05, 0.08, -1.3]]}]}, "structure": {"cell": {"a": 7.987, "b": 5.249, "c": 7.062, "beta": 92.79}, "sites": [["Ca", "2a", 0, 0, 0], ["Zn", "2c", 0, 0, 0.5], ["S", "4i", 0.3626, 0, 0.7288], ["O", "4i", 0.2468, 0, 0.5628], ["O", "4i", 0.2806, 0, 0.9106], ["O", "8j", 0.0287, 0.2682, 0.276]], "relaxed_in": "r²SCAN", "starting_structure": "a calculated one, made by putting other elements into a structure from the Materials Project or the Crystallography Open Database and relaxing it with the learned potential PET-OMat"}, "ground_state": {"method": "r²SCAN", "program": "dft", "energy_above_hull_meV_per_atom": 16, "magnetic_order": "none"}, "notes_on_the_results": {"notes": ["The structure's stability wasn't tested in HSE06. In r²SCAN a vibration at Γ is imaginary, at 46i cm⁻¹."]}, "run_times": {"this_property": ["HSE06 single point (12 atoms, 18 k-points): 10 s on 16 vCPUs (Intel Xeon).", "HSE06 DFPT permittivity and Born charges with their ground state (12 atoms, 18 k-points, further k-points of its own for the field's response): 37 s on 16 vCPUs (Intel Xeon).", "Together these used 13 vCPU-minutes."]}}